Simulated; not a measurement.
{"formula": "LaNiIn3", "space_group": "I4mm", "property": "optical response and colour of a metal", "method": {"name": "r²SCAN", "program": "dft", "known_error": "In our tests on 21 metals, its reflectance near 633 nm missed the measured one by 4 percentage points in the median, but by 19 to 28 in copper, TiN and AuAl₂, and in an earlier test by 38 in VN."}, "notes": ["The spectrum is that of independent particles, without local fields or spin–orbit coupling. The free electrons' damping isn't calculated, but taken as 0.1 eV. The transitions between bands are smeared by 0.1 eV, and their lifetimes, which would smooth peaks and dips, are left out.", "A reflectance is a flat surface's at normal incidence, and the colour is that of its mirror reflection in daylight. They and ε are means over polarisations. The film is free-standing and has that mean ε, and the sunlight is AM1.5G. The sphere is far smaller than the wavelength, and a value for a range is a mean over photon energy. The dip is the lowest clear local minimum from 390 to 750 nm, and its place is only rough.", "r²SCAN misplaces the f levels of La, so the transitions from or to them are unreliable.", "The lowest plasmon is taken as the first energy at which ε₁ rises through zero with an ε₂ under 2, or under 5 if that zero is sharp. The strongest peak of energy loss can lie far higher. Over 8 eV ε₁ often grazes zero, so the plasmon can be many eV wide, and another zero could have counted. Its energy hasn't been tested against measurement."], "structure": {"cell": {"a": 4.606, "c": 11.117}, "sites": [["La", "2a", 0, 0, 0], ["Ni", "2a", 0, 0, 0.3588], ["In", "2a", 0, 0, 0.5809], ["In", "4b", 0, 0.5, 0.2585]], "relaxed_in": "r²SCAN", "starting_structure": "a calculated one from the Open Quantum Materials Database"}, "values": {"unscreened_plasma_energy_of_free_electrons_eV": 4.52, "polarisation_of_plasmon_and_onset": "none, as they are those of the mean ε", "lowest_plasmon_eV": 11.76, "interband_onset_eV": null, "reflectance_percent": {"450 nm": 50, "550 nm": 52, "633 nm": 52, "650 nm": 51}, "permittivity_at_633_nm": {"ε1": 1.9, "ε2": 20}, "dip_in_reflectance": {"wavelength_nm": 420, "reflectance_percent": 48}, "interband_ε2": {"0.5 eV": 48, "0.75 eV": 31, "1 eV": 25, "1.25 eV": 23, "1.5 eV": 22, "2 eV": 20, "3 eV": 15, "5 eV": 7.8}, "colour_CIELAB": {"L*": 78, "a*": -1, "b*": 2, "C*": 2}, "sunlight_absorbed_by_an_opaque_piece_percent": 43, "daylight_through_a_10_nm_film_percent": 24, "width_of_hyperbolic_range_eV": 0.0, "absorption_of_a_small_sphere_in_water_um2_per_um3": {"400 to 700 nm": 15, "700 to 1350 nm": 6.2}, "mean_interband_ε2_from_800_to_2500_nm": 28}, "ground_state": {"method": "r²SCAN", "program": "dft", "energy_above_hull_meV_per_atom": 5, "magnetic_order": "none"}, "notes_on_the_results": {"notes": ["The mean ε₁ first rises through zero at 1.39 eV, but with an ε₂ of 23 that is too damped to count as a plasmon. The lowest zero that is sharp, or has little loss, is the plasmon at 11.76 eV.", "The mean ε₂ of the transitions between bands is already over 1 at 0.3 eV, the lowest energy that is looked at, so no onset is given. A clear window, in which it stays under 1 just above the plasmon, is looked for only where the plasmon lies under 5 eV.", "The absorption of a small sphere of it in water has no strong, clear peak between 0.5 and 5 eV, but rises to 67 μm² per μm³ by 5 eV. The sphere's plasmon needs ε₁ near −3.5 and a small ε₂.", "From 2.96 eV to 3.17 eV, ε₁ is negative for one polarisation and positive for another, and that is the widest of several such stretches. But to count as hyperbolic it has to be larger in size than ε₂ in both, and no such range is 0.05 eV wide. Within that stretch it comes nearest at 3.04 eV, where ε is 1.0 + 15i across c and −0.98 + 15i along c."]}, "run_times": {"this_property": ["r²SCAN single point with independent-particle optics (5 atoms, 512 k-points, 86 bands, k·p interpolation between the k-points): 61 s on 4 vCPUs (AMD EPYC)."]}}